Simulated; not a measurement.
{"formula": "YIrF6", "space_group": "R-3", "property": "point defect", "of": {"defect": "F vacancy"}, "method": {"name": "DD-RSH-CAM supercell at one k-point, with the atoms held where r²SCAN left them after a search in PBEsol, and corrected for its size", "program": "VASP 6.6.1, with our DFT code for the band gap and the permittivities, and pydefect 0.10.1 for the correction", "known_error": "Seven anion vacancies' levels were 0.2 eV from measured ones on average."}, "notes": ["Charges from +1 to −1 were calculated, in a supercell of 48 atoms whose images lie 9.5 Å apart. There, at one mean-value k-point, away from Γ, VASP relaxed eight defect structures with PBEsol, and then, with r²SCAN, the best at each charge that the defect held. A relaxation stops, often at its first step in the second functional, once it is predicted to gain under 4 meV more in the first or 8 meV in the second, and that gain is counted. One that runs out of steps may have up to 50 meV left. The size correction (after Kumagai and Oba) uses a static permittivity of 5.2 to 5.7 by axis.", "Each charge's spin was chosen at a k-point that splits degenerate levels, and in PBEsol unless another came close there, so a higher one may be the true one.", "The remaining notes are on the crystal's structure and ground state.", "In our tests on compounds of Rh, Ir, Pd, Pt or Au with oxygen or a halogen, the gap in r²SCAN was typically 30 to 50% narrower than HSE06's, which may itself be too wide.", "With spin–orbit coupling a gap in r²SCAN is usually too narrow, so it needn't be nearer the real one than the gap without."], "caution": "Some of these results are doubtful; see the notes after them.", "values": {"host_band_gap_eV": 8.31, "stable_charges": [1, 0, -1], "transition_levels": [{"charges": "+1/0", "above_valence_band_eV": 3.2, "below_conduction_band_eV": 5.11}, {"charges": "0/-1", "above_valence_band_eV": 5.22, "below_conduction_band_eV": 3.08}]}, "structure": {"cell": {"a": 5.279, "c": 14.838}, "sites": [["Y", "3a", 0, 0, 0], ["Ir", "3b", 0, 0, 0.5], ["F", "18f", 0.0193, 0.3719, 0.2474]], "relaxed_in": "r²SCAN", "starting_structure": "a calculated one from the Alexandria database"}, "ground_state": {"method": "r²SCAN", "program": "our DFT code", "energy_above_hull_meV_per_atom": 73, "magnetic_order": "none"}, "notes_on_the_results": {"notes": ["VASP then ran DD-RSH-CAM on three of the defect's structures and on the perfect cell, with the atoms held. Those are the states that were stable in r²SCAN or might become so, and the hybrid hasn't tested any other charge. The valence-band top is the perfect cell's highest level, moved by r²SCAN's step from its k-point to the true top, and the gap of 8.3 eV is DD-RSH-CAM's by our DFT code. These values leave out spin–orbit coupling, which narrows the ground state's gap by 0.36 eV. DD-RSH-CAM's share of exact exchange falls from 100% at short range to 40% at long range, which is the inverse of the crystal's electronic permittivity, and is half way between at 0.3 Å. Where a band edge is made of d levels whose shell isn't full, DD-RSH-CAM's gap can be far too wide: by 1 to 3 eV in the monoxides from MnO to NiO (Liu et al., 2020, J. Phys.: Condens. Matter 32, 015502). In our tests it is 0.7 eV too wide in TiO₂, whose shell is empty, and in LiCoO₂, whose cobalt has no moment, it is 6.5 eV where HSE06 gives 4.2.", "As the Fermi level rises through the gap, the defect's charge goes from +1 to 0, then −1. (+1/0) lies 3.20 eV above the valence-band top and 5.11 eV below the conduction-band bottom. (0/−1) lies 5.22 eV above the valence-band top and 3.08 eV below the conduction-band bottom.", "Counting from the valence-band top, the study from r²SCAN's energies, in HSE06's gap of 4.5 eV, has (+1/0) at 0.97 eV; (0/−1) at 2.28 eV. That puts (+1/0) 3.53 eV and (0/−1) 2.22 eV below HSE06's conduction-band bottom.", "At a charge of +1, with two unpaired electrons and 91% of the atoms' spin on one Ir, its nearest Ir (at first 2.01 Å away) moves about 0.1 Å inwards, and its nearest Y (at first 2.18 Å away) moves about 0.35 Å outwards. At a charge of 0, with one unpaired electron and 87% of the atoms' spin on one Ir, its nearest Ir (at first 2.01 Å away) moves about 0.2 Å inwards, and its nearest Y (at first 2.18 Å away) moves by under 0.05 Å on average. At a charge of −1, its nearest Ir (at first 2.01 Å away) moves about 0.65 Å inwards, and its nearest Y (at first 2.18 Å away) moves about 0.4 Å inwards.", "At a charge of +1, DD-RSH-CAM leaves a force of 0.9 eV/Å, net of any in the perfect cell, on an atom, so that state might gain up to some tenths of an eV by relaxing.", "In the study in r²SCAN, the last hole at a charge of +1 is bound hardly more deeply, if at all, than one that traps itself in the perfect crystal, which gains 1.12 eV with its self-interaction avoided. So it may belong or pass to the host, and that charge may not be stable."]}, "run_times": {"this_property": ["Our DFT code, r²SCAN DFPT permittivity and Born charges with their ground state (8 atoms, 5×5×5 k-mesh, further k-points of its own for the field's response): 20 s on 16 vCPUs (Intel Xeon).", "Our DFT code, RPA@r²SCAN dielectric matrix at one q-point with its ground state (8 atoms, 4 k-points, 1,071 empty bands, 150 eV screening cutoff): 9 s on 16 vCPUs (Intel Xeon).", "Our DFT code, DD-RSH-CAM single point (8 atoms, 98 k-points): 42 s on 16 vCPUs (Intel Xeon).", "Our DFT code, DD-RSH-CAM's screened stand-in single point with band energies (8 atoms, 98 k-points, bands at 3 k-points): 54 s on 16 vCPUs (Intel Xeon).", "Our DFT code, r²SCAN single point (8 atoms, 98 k-points): 5 s on 4 vCPUs (AMD EPYC).", "Our DFT code, HSE06 single point with band energies (8 atoms, 98 k-points, bands at 3 k-points): 31 s on 16 vCPUs (AMD EPYC).", "Our DFT code, r²SCAN single point with band energies (8 atoms, 196 k-points, bands at 4 k-points): 7 s on 4 vCPUs (AMD EPYC).", "Our DFT code, r²SCAN DFPT Γ-point phonons, permittivity and Born charges with their ground state (8 atoms, 5×5×5 k-mesh, further k-points of its own for the field's response): 17 s on 16 vCPUs (AMD EPYC).", "pydefect, finite-size charge corrections, 9 runs: 2 to 4 s each on 4 vCPUs (AMD EPYC), summing to 24 s.", "Its runs, timed or not, include those on the perfect crystal, and the semilocal search for the defect's structures."]}}